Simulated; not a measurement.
{"formula": "CrSi", "space_group": "P2_13", "property": "electric field gradients and quadrupole couplings", "method": {"name": "r²SCAN", "program": "dft", "known_error": "In our tests on 74 crystals, none a known magnet or with a U, 83 quadrupole couplings lay typically 10% from the measured ones, but small ones can be far off, and in four salts with nearly degenerate d orbitals Fe's Mössbauer splittings were mostly 1.6 to 3 times too large."}, "notes": ["The gradients are for atoms at rest. Vzz is the tensor's principal value of largest size. A coupling is the size of eQVzz/h, for the isotope's tabulated quadrupole moment Q (Stone, IAEA, INDC(NDS)-0833, 2021).", "The remaining notes are on the crystal's structure and ground state.", "r²SCAN puts the magnetic metals Cr, Fe and Co too low in energy beside many of their compounds, so one that has been made can seem unstable, most of all where that element is among its competing phases.", "r²SCAN can give a metal moments that are too large, or that the real one lacks, and can choose the wrong order."], "caution": "Some of these results are doubtful; see the notes after them.", "values": {"sites": {"Cr": {"Vzz_1e21_V_per_m2": -2.18, "asymmetry": 0.52, "isotope": "53Cr", "quadrupole_coupling_size_MHz": 7.91, "highest_NQR_line_MHz": 4.13}, "Si": {"Vzz_1e21_V_per_m2": -3.46, "asymmetry": 0.35}}}, "structure": {"cell": {"a": 4.621}, "sites": [["Cr", "4a", 0.1114, 0.1114, 0.1114], ["Si", "4a", 0.4039, 0.4039, 0.4039]], "relaxed_in": "r²SCAN", "starting_structure": "a measured one from the Crystallography Open Database"}, "ground_state": {"method": "r²SCAN", "program": "dft", "energy_above_hull_meV_per_atom": 70, "magnetic_order": "ferrimagnetic", "kind_of_order_is_decided_in_this_method": false}, "notes_on_the_results": {"notes": ["By Löwdin's projections, Cr's d orbitals hold 5.38 electrons, and dxy + dx²−y² − (dxz + dyz)/2 − dz² is −0.12, with z along the axis of Vzz. These counts move charge from anions to cations, so they compare only between sites with like neighbours, and to about 0.03 electron. A positive imbalance makes Vzz more positive, but uneven p orbitals, which aren't counted, often outweigh it.", "At Si, a coarser mesh of k-points may change the gradient by up to a quarter, or by 0.04 × 10²¹ V/m² where it is small.", "The gradients are those of the magnetic state, whose order, uneven filling of the orbitals or slight distortion can give a site a gradient or an asymmetry that the structure's symmetry forbids. Where it makes a site's atoms differ, the largest is given. Vzz runs from −2.18 to −0.05 at Cr and from −3.46 to −2.16 at Si. An NQR line leaves out the hyperfine field of that order, which would split it.", "The remaining notes are on the crystal's structure and ground state.", "The magnetic order is undecided, since the lowest states are too close to rank with confidence.", "In its magnetic order, a distortion strains the crystal by up to 0.7% and shifts atoms by up to 0.05 Å, which is averaged out in the structure that is given."]}, "run_times": {"this_property": ["r²SCAN single point with electric field gradients, 2 runs (8 atoms, spin-polarised): 75 s (2,000 k-points) and 2.0 min (4,394 k-points) on 16 vCPUs (AMD EPYC).", "r²SCAN single point (8 atoms, 1,024 k-points, spin-polarised): 45 s on 16 vCPUs (Intel Xeon).", "Together these used 64 vCPU-minutes."]}}